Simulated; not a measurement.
{"fragment": "SiHI3", "formula": "SiHI3", "face": "IrSi(011)", "about": "Part of a network of reactions for the thermal atomic layer deposition of IrSi on itself. The slab was cut from the crystal at rev-vdW-DF2's lattice (a = 5.556, b = 3.295, c = 6.265 Å), and is 7.4 Å thick, with its lowest 50% of atoms held and Si outermost. In rev-vdW-DF2 it had the lowest surface energy, by only 1 to 3%, of 38 endings of 9 low-index faces that aren't polar, each in its smallest cell, at chemical potentials midway between those of the film's equilibria with its two neighbouring solids. In rev-vdW-DF2's tests of this slab with Cl, CO and an adatom, a finer k-mesh than the energies' moved an energy of adsorption by up to 0.03 eV (1.6%), and more held layers by 0.07 eV (4.1%), where the percentages are of those energies' mean size.", "method": "Plane-wave PAW DFT. rev-vdW-DF2 made the structures and vibrations, from starts that learned potentials proposed, and r²SCAN+rVV10, optB88-vdW and RPBE are single points on those structures. optB88-vdW is close kin to rev-vdW-DF2, so their agreement shows little, and RPBE has no dispersion, so it binds large fragments too weakly. A star marks what is adsorbed. Each fragment is alone in its cell on a clean face, where a film that grows is crowded and rough. Energies are electronic, with no zero-point energy unless they say so. The slab is Ir48Si48, with its lowest 48 atoms held, in a cell of 1.57 nm² by 25 Å, with a dipole correction. Its k-mesh is 2×2 shifted for structures and 2×2 shifted for energies, which are extrapolated from a Gaussian smearing of 0.2 eV. Each energy had a search for lower electronic states. rev-vdW-DF2's also tested for a magnet, and the other methods have spin only where it found one. Free molecules and solids were relaxed in rev-vdW-DF2 too, in cells and meshes of their own, and each method has one cutoff for them and the slab. Atoms count as bonded within 1.22 times the sum of their covalent radii plus 0.1 Å, and hollows of different stacking aren't told apart. Wavenumbers are with the slab held still, so by the reduced mass the stretch of a bond to one of its atoms is too low, by up to about half where that atom is much the lighter.", "search": "The learned potential PET-MAD relaxed 112 starts, which were made by bringing the free molecule down onto the face, so a form that lies behind a barrier isn't among them. It then tried 64 changes to the lowest. Another learned potential relaxed 144 more starts. DFT relaxed 5 of the proposed structures.", "known_errors": ["Against 9 binding energies of H, O and small molecules on Ru, Rh and Ir, derived from measurements, the mean absolute error was 0.33 eV (29% of the mean size) in rev-vdW-DF2, 0.49 (43%) in r²SCAN+rVV10, 0.33 (29%) in optB88-vdW and 0.29 (25%) in RPBE. In rev-vdW-DF2, all of them were too strong. RPBE's error is mostly that of NH₃ and two alkanes, which it binds too weakly or not at all. In rev-vdW-DF2, 7 differences between them of over 0.2 eV (0.61 on average) were 25% off, and 100% had the right sign. So rev-vdW-DF2 missed our pass mark (0.2 eV and 25%, with differences under 50% off and 85% right in sign). Trends between faces are barely tested. No measured case had a halogen, a precursor or a large ligand, or was on Mo or a compound.", "A random 75 early fragments were searched again, about three times as hard and from another seed. In rev-vdW-DF2 that found a state over 0.1 eV lower (3% of a mean formation energy) in 6 of them, by at most 0.8 eV. The larger ones among them had had about 50 to 65 starts on PET-MAD, where later ones have 112."], "first_starts_that_became_something_else_on_PET-MAD": {"SiI3* + H*": 21}, "run_times": ["a search for a fragment's poses with the learned potential PET-MAD (101 atoms): 682 s on 16 vCPUs (AMD EPYC).", "relaxations with a learned potential, and not DFT (101 atoms): 14 s on one shared H100.", "rev-vdW-DF2 relaxation of a slab, 6 runs (96 to 101 atoms): 55 to 794 s each on 16 vCPUs (AMD EPYC, Intel Xeon).", "rev-vdW-DF2 single point on a slab, with a search for lower electronic states, 2 runs (96 atoms): 29 to 266 s each on 16 vCPUs (AMD EPYC).", "r²SCAN+rVV10 single point on a slab, with a search for lower electronic states (96 atoms): 116 s on 16 vCPUs (AMD EPYC).", "optB88-vdW single point on a slab, with a search for lower electronic states (96 atoms): 31 s on 16 vCPUs (AMD EPYC).", "RPBE single point on a slab, with a search for lower electronic states (96 atoms): 21 s on 16 vCPUs (AMD EPYC)."]}